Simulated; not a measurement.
{"formula": "ZrSi2", "space_group": "Pnma", "property": "Raman spectrum", "method": {"name": "harmonic modes at Γ, from force constants by perturbation theory in r²SCAN", "program": "The DFT code, with our own scripts for the modes and their symmetries", "known_error": "In our tests on 8 metals, half of 23 measured Raman lines were met within 2.1%, but three were 13 to 15% off."}, "notes": ["Only a few kinds of bond are examined in naming a mode's motion, so it may also stretch others.", "The lines' areas aren't calculated.", "The k-points can move a metal's low modes far: in our tests a denser mesh raised one by half in one metal, and made a large imaginary one real in another."], "caution": "Some of these results are doubtful; see the notes after them.", "structure": {"cell": {"a": 6.112, "b": 3.624, "c": 9.214}, "sites": [["Zr", "4c", 0.1674, 0.25, 0.129], ["Si", "4c", 0.1279, 0.25, 0.4368], ["Si", "4c", 0.167, 0.25, 0.8243]], "relaxed_in": "r²SCAN", "starting_structure": "a calculated one from the Alexandria database"}, "values": {"lines_allowed_by_symmetry": 18, "strongest_line_cm-1": null, "strongest_line_percent_of_area": null, "strongest_line_efficiency_1e-9_per_cm_per_sr": null, "total_efficiency_1e-9_per_cm_per_sr": null, "lines": [{"frequency_cm-1": 128, "symmetry": "Ag", "kinetic_energy_and_motion": "Zr 74%, Si 26%"}, {"frequency_cm-1": 149, "symmetry": "Ag", "kinetic_energy_and_motion": "Zr 73%, Si 27%"}, {"frequency_cm-1": 156, "symmetry": "B1g", "kinetic_energy_and_motion": "Zr 86%"}, {"frequency_cm-1": 182, "symmetry": "B3g", "kinetic_energy_and_motion": "Zr 80%, Si 20%"}, {"frequency_cm-1": 184, "symmetry": "B2g", "kinetic_energy_and_motion": "Zr 90%"}, {"frequency_cm-1": 206, "symmetry": "B2g", "kinetic_energy_and_motion": "Zr 85%"}, {"frequency_cm-1": 232, "symmetry": "Ag", "kinetic_energy_and_motion": "Si 88%"}, {"frequency_cm-1": 241, "symmetry": "B2g", "kinetic_energy_and_motion": "Si 84%, Zr 16%"}, {"frequency_cm-1": 242, "symmetry": "B1g", "kinetic_energy_and_motion": "Si 92%; stretches Si–Si"}, {"frequency_cm-1": 266, "symmetry": "B3g", "kinetic_energy_and_motion": "Si 81%, Zr 19%; stretches Si–Si"}, {"frequency_cm-1": 274, "symmetry": "B2g", "kinetic_energy_and_motion": "Si 96%"}, {"frequency_cm-1": 284, "symmetry": "Ag", "kinetic_energy_and_motion": "Si 81%, Zr 19%"}, {"frequency_cm-1": 325, "symmetry": "Ag", "kinetic_energy_and_motion": "Si 93%; stretches Si–Si"}, {"frequency_cm-1": 326, "symmetry": "B2g", "kinetic_energy_and_motion": "Si 100%; stretches Si–Si"}, {"frequency_cm-1": 336, "symmetry": "Ag", "kinetic_energy_and_motion": "Si 86%; stretches Si–Si"}, {"frequency_cm-1": 346, "symmetry": "B2g", "kinetic_energy_and_motion": "Si 95%; stretches Si–Si"}, {"frequency_cm-1": 376, "symmetry": "B1g", "kinetic_energy_and_motion": "Si 94%; stretches Si–Si"}, {"frequency_cm-1": 378, "symmetry": "B3g", "kinetic_energy_and_motion": "Si 100%; stretches Si–Si"}], "optical_modes_by_where_symmetry_allows_them": {"Raman": "6Ag + 3B1g + 6B2g + 3B3g", "infrared": "5B1u + 2B2u + 5B3u", "neither Raman nor infrared": "3Au"}}, "ground_state": {"method": "r²SCAN", "program": "dft", "energy_above_hull_meV_per_atom": 64, "magnetic_order": "none"}, "notes_on_the_results": {"notes": ["In r²SCAN the crystal has no gap, so any laser would be in resonance.", "A separate calculation of its harmonic spectrum, by frozen waves, found no imaginary mode at its own wavevectors.", "The remaining notes are on the crystal's structure and ground state.", "The crystal lies 64 meV per atom above another structure of this formula, a measured one (COD 1532424) in space group Cmcm."]}, "run_times": {"this_property": ["r²SCAN DFPT Γ-point phonons with their ground state (12 atoms, 432 k-points): 7.0 min on 16 vCPUs (AMD EPYC)."]}}